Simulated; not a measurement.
{"formula": "CsScGeS3", "space_group": "P2_1/m", "property": "spin–orbit splittings at the band edges", "method": {"name": "r²SCAN with spin–orbit coupling", "program": "dft", "known_error": "In our tests on 11 semiconductors with no atom heavier than tellurium, r²SCAN's split-off energies were typically 5% under the measured ones (in Carrier and Wei, arXiv:cond-mat/0403409), while its gaps are usually too narrow, and its spin splittings have had only one test against measurement (Sakano et al., arXiv:1205.3005)."}, "notes": ["The bands, and so the gap, were made self-consistent with spin–orbit coupling, with no atom moved.", "The crystal has an inversion, which with time reversal keeps every level twofold, so no band's spins are split.", "Coordinates of k are in the reciprocal axes of the conventional cell.", "The remaining notes are on the crystal's structure and ground state.", "The gap in r²SCAN+rVV10 is typically 20 to 30% too narrow, by our tests."], "structure": {"cell": {"a": 8.677, "b": 3.768, "c": 10.745, "beta": 113.79}, "sites": [["Cs", "2e", 0.2236, 0.25, 0.2671], ["Sc", "2e", 0.6257, 0.25, 0.1509], ["Ge", "2e", 0.1343, 0.25, 0.5626], ["S", "2e", 0.1431, 0.25, 0.779], ["S", "2e", 0.5929, 0.25, 0.9059], ["S", "2e", 0.6693, 0.25, 0.408]], "relaxed_in": "r²SCAN+rVV10", "starting_structure": "a calculated one from the Open Quantum Materials Database"}, "values": {"r²SCAN_gap_without_the_coupling_eV": 1.43, "r²SCAN_gap_with_the_coupling_eV": 1.42, "valence_top_at": "near k = (0, 0.08, 0)", "conduction_bottom_at": "Γ", "valence_spin_splitting_meV": 0, "valence_spin_splitting_coefficient_α_eV_Å": 0, "conduction_spin_splitting_meV": 0, "conduction_spin_splitting_coefficient_α_eV_Å": 0}, "ground_state": {"method": "r²SCAN+rVV10", "program": "dft", "energy_above_hull_meV_per_atom": 30, "magnetic_order": "none"}, "notes_on_the_results": {"notes": ["Without the coupling, neither edge is a threefold level that lies clear of the other bands, so no split-off energy is given."]}, "run_times": {"this_property": ["r²SCAN single point, 2 runs (12 atoms): 8 s (32 k-points) and 17 s (120 k-points) on 4 vCPUs (Intel Xeon).", "r²SCAN single point with band energies (12 atoms, 32 k-points, bands at 86 k-points): 14 s on 16 vCPUs (Intel Xeon).", "r²SCAN single point with band energies, 2 runs (12 atoms, 32 k-points): 10 s (bands at 15 k-points) and 12 s (bands at 34 k-points) on 4 vCPUs (Intel Xeon).", "r²SCAN+SOC single point with band energies (12 atoms, 32 k-points, with a search for the band edges over many further k-points): 6 s on 16 vCPUs (AMD EPYC).", "Together these used 8.5 vCPU-minutes."]}}